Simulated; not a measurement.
{"formula": "Ir2PdGa3", "space_group": "P4/mmm", "property": "optical response and colour of a metal", "method": {"name": "r²SCAN", "program": "dft", "known_error": "In our tests on 21 metals, its reflectance near 633 nm missed the measured one by 4 percentage points in the median, but by 19 to 28 in copper, TiN and AuAl₂, and in an earlier test by 38 in VN."}, "notes": ["The spectrum is that of independent particles, without local fields or spin–orbit coupling. The free electrons' damping isn't calculated, but taken as 0.1 eV. The transitions between bands are smeared by 0.1 eV, and their lifetimes, which would smooth peaks and dips, are left out.", "A reflectance is a flat surface's at normal incidence, and the colour is that of its mirror reflection in daylight. They and ε are means over polarisations. The film is free-standing and has that mean ε, and the sunlight is AM1.5G. The sphere is far smaller than the wavelength, and a value for a range is a mean over photon energy.", "The lowest plasmon is taken as the first energy at which ε₁ rises through zero with an ε₂ under 2, or under 5 if that zero is sharp. The strongest peak of energy loss can lie far higher. Over 8 eV ε₁ often grazes zero, so the plasmon can be many eV wide, and another zero could have counted. Its energy hasn't been tested against measurement."], "structure": {"cell": {"a": 2.914, "c": 9.978}, "sites": [["Ir", "2g", 0, 0, 0.3354], ["Pd", "1a", 0, 0, 0], ["Ga", "1d", 0.5, 0.5, 0.5], ["Ga", "2h", 0.5, 0.5, 0.1741]], "relaxed_in": "r²SCAN", "starting_structure": "a calculated one from the Alexandria database"}, "values": {"unscreened_plasma_energy_of_free_electrons_eV": 5.96, "least_unscreened_plasma_energy_over_polarisations_eV": 5.57, "polarisation_of_plasmon_and_onset": "along c", "lowest_plasmon_eV": 19.81, "interband_onset_eV": null, "reflectance_percent": {"450 nm": 41, "550 nm": 49, "633 nm": 56, "650 nm": 57}, "permittivity_at_633_nm": {"ε1": -2.7, "ε2": 13}, "interband_ε2": {"0.5 eV": 31, "0.75 eV": 18, "1 eV": 18, "1.25 eV": 20, "1.5 eV": 19, "2 eV": 12, "3 eV": 12, "5 eV": 7.1}, "plasmonic_quality_−ε1/ε2_at_633_nm": 0.21, "colour_CIELAB": {"L*": 76, "a*": 3, "b*": 9, "C*": 9}, "sunlight_absorbed_by_an_opaque_piece_percent": 43, "daylight_through_a_10_nm_film_percent": 34, "width_of_hyperbolic_range_eV": 0.0, "absorption_of_a_small_sphere_in_water_um2_per_um3": {"400 to 700 nm": 18, "700 to 1350 nm": 6.5}, "mean_interband_ε2_from_800_to_2500_nm": 20}, "ground_state": {"method": "r²SCAN", "program": "dft", "energy_above_hull_meV_per_atom": 31, "magnetic_order": "none"}, "notes_on_the_results": {"notes": ["The free electrons' plasma energy is 5.96 eV (5.6 across c and 6.7 along c). The plasmon is given for light polarised along c, where the crystal conducts best. That polarisation's ε₁ first rises through zero at 2.73 eV, but with an ε₂ of 9.3 that is too damped to count as a plasmon. The lowest zero that is sharp, or has little loss, is the plasmon at 19.81 eV.", "Up to 8 eV, the mean ε₂ of the transitions between bands has a local peak of 11 at 7.0 eV. For light polarised along c, the ε₂ of the transitions between bands is already over 1 at 0.3 eV, the lowest energy that is looked at, so no onset is given. A clear window, in which it stays under 1 just above the plasmon, is looked for only where the plasmon lies under 5 eV.", "At 633 nm, by axis, ε is 3.1 + 15i across c and −14 + 9.8i along c. Depending on the polarisation, it reflects 46% across c and 76% along c, a contrast of 31 points by the unrounded values.", "Between 0.5 and 5 eV, a small sphere of it in water absorbs with its most prominent peak at 4.92 eV, where its cross-section for each volume is 49 μm² per μm³ and ε is 1.5 + 6.7i. The sphere's plasmon needs ε₁ near −3.5 and a small ε₂.", "From 1.26 eV to 2.72 eV, ε₁ is negative for one polarisation and positive for another, and that is the widest of several such stretches. But to count as hyperbolic it has to be larger in size than ε₂ in both, and no such range is 0.05 eV wide. Within that stretch it comes nearest at 2.16 eV, where ε is 4.5 + 15i across c and −7.4 + 7.6i along c."]}, "run_times": {"this_property": ["r²SCAN single point with independent-particle optics (6 atoms, 726 k-points, 363-point k-mesh for the optics, 89 bands, k·p interpolation between the k-points): 61 s on 4 vCPUs (AMD EPYC)."]}}